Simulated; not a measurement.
{"material": "amorphous SiO₂/largely crystalline HfO₂ with an oxide layer of 75% Na and 25% Dy", "family": "dipole layers between amorphous silica and largely crystalline hafnia", "design": {"dopant": "Na", "codopant": "Dy", "share": 25}, "added_cations_1e14_per_cm2": {"Dy": 1.81, "Na": 5.44}, "method": "Learned potentials made this structure. NEP89 quenched the two films, and PET-MAD relaxed them, and then, with every mass set to 25 u, melted the middle of the stack at 5000 K, held it at 3200 K for 4.5 ps, cooled it to 1400 K in 9 ps and then to 100 K, and relaxed it. r²SCAN in our DFT code at 500 eV (PAW, Γ point, dipole correction) then relaxed it for up to 12 steps, towards 0.12 eV/Å. Atoms tagged 0 stayed where the potentials put them, and those tagged 2 moved as one body. The undoped stacks' and crystalline oxides' values were calculated beforehand in our DFT code, with the same PAW files. A threshold shift is the vacuum step of a blank, which is the same stack with a layer of HfO₂, less this stack's. The learned potential is poor for open 4f shells, so it melted Y in place of Dy, and only the DFT relaxation tells the two apart. There Dy is trivalent, with its 4f electrons held in the core, so their levels are left out of the gap.", "check_against_measurements": "This method missed its check: for six elements, differences between mean shifts were 0.32 V off, where 0.25 was allowed and predicting no change gives 0.44. That supports a large change's direction, and not its size. The other quantities are unchecked. Measured with Dy alone, in other stacks: about −0.25 V from a 1 nm cap, of which an unknown share reached the interface (Van Elshocht et al., Journal of Vacuum Science and Technology B 27, 209, 2009). No measured shift was compared for Na.", "limits": "There is no silicon channel, gate metal or fixed charge, and the layer was put at the interface by hand. The potentials have no explicit long-range electrostatics. PET-MAD's energies favour large dipoles more than r²SCAN's do, so it probably exaggerates differences between layers. The slab's free faces can set its gap. The melt's height is fixed by an assumed volume for each oxide, which the added thickness mostly repeats.", "note": "This is one small glass. Its step scatters from glass to glass by 0.6 to 1.2 V, depending on the layer, so only the mean of many is a prediction. A state's shares are as our DFT code divides it among the atoms, and another division would give other shares.", "caution": "Some of these results are doubtful; see the notes after them.", "zero_of_the_shifts": "The blank only adds HfO₂ to HfO₂, which should shift nothing, yet its vacuum step lies 0.26 ± 0.05 V from that of the stack with no layer, for an unknown cause. So the zero of these shifts is unsure by about that much, and those from the blank were mostly more negative than the measured ones.", "threshold_shift_of_all_cells_V": {"mean": -1.34, "standard_error": 0.082, "cells": 127, "mean_from_the_stack_with_no_layer": -1.087}, "r2SCAN": {"vacuum_step_hafnia_less_silica_eV": -0.556, "slab_gap_eV": 4.443, "highest_filled_state_shares": {"Si": 0.0, "O": 0.94, "Hf": 0.04, "Na": 0.01, "Dy": 0.0}, "lowest_empty_state_shares": {"Si": 0.16, "O": 0.6, "Hf": 0.06, "Na": 0.16, "Dy": 0.02}, "threshold_shift_V": -1.06, "largest_force_left_eV_per_angstrom": 0.301, "dopants": {"Dy": {"effective_coordination_number": 5.42, "oxygen_bond_angstrom": 2.26, "share_of_its_oxygens_on_Si": 0.4, "share_of_its_oxygens_on_Hf": 0.7}, "Na": {"effective_coordination_number": 3.71, "oxygen_bond_angstrom": 2.377, "share_of_its_oxygens_on_Si": 0.45, "share_of_its_oxygens_on_Hf": 0.7}}, "Si_O_Si_bridges": 44, "oxygens_on_one_Si": 8, "O_O_bonds": 0}, "structure_from_the_learned_potentials": {"cell_angstrom": [10.5, 10.5, 28.0], "elements": "Si O Si O O O O O O Si O O O O Si Si O Si O Si O O O O Si O Si Si O O Si O O Si Si Si O O O Si O Si O O O Si Si Si Si O O O O O O O O O O O Si Si O O Si O O Si O O O O Hf O O O O O O O O O O O Hf Hf Hf O Hf O O O O O Hf Hf O O Hf O Hf O O O Hf O O O O Hf Hf O O Hf O O O O Hf Hf O O Hf Hf O O Hf O O Hf O O O Hf Hf O O O Hf O Hf O Hf O O O Na Na O Na Dy O O Na O Na Dy Na", "tags": "11101010110010101110000110000110000010011010110111100110111000100001110011112122211211121222111221212222121122212221211121121112211112211221222211111111111111", "positions_angstrom": [[6.468, 9.324, 10.685], [0.915, 0.232, 10.575], [4.083, 0.286, 11.754], [9.895, 1.526, 6.045], [6.859, 2.143, 12.769], [2.95, 8.216, 5.323], [3.259, 9.712, 12.561], [3.954, 6.67, 8.748], [9.218, 1.496, 11.625], [10.438, 0.394, 11.898], [7.539, 0.433, 5.276], [5.524, 9.154, 5.248], [9.773, 9.34, 11.977], [8.316, 4.594, 7.688], [9.25, 8.106, 11.054], [4.426, 3.384, 8.571], [3.771, 1.829, 12.298], [7.284, 4.218, 8.949], [1.859, 2.977, 10.401], [0.412, 2.685, 6.588], [1.203, 8.597, 7.234], [1.874, 0.763, 8.212], [1.94, 2.366, 6.172], [7.669, 5.463, 9.975], [8.894, 5.142, 11.015], [10.326, 4.081, 6.023], [7.068, 9.426, 5.718], [8.041, 10.284, 8.318], [0.317, 2.795, 8.217], [5.313, 8.514, 9.912], [2.396, 6.186, 15.373], [9.375, 7.399, 7.268], [2.1, 6.208, 6.817], [9.219, 7.242, 5.651], [4.06, 9.236, 5.978], [2.875, 1.327, 7.022], [3.694, 5.362, 14.949], [3.12, 4.274, 8.242], [8.546, 5.795, 5.326], [7.93, 2.585, 11.658], [7.593, 8.27, 11.256], [1.636, 7.568, 6.044], [9.538, 6.559, 11.548], [5.764, 4.244, 8.218], [7.469, 2.942, 10.035], [3.264, 3.111, 11.3], [8.265, 1.59, 6.154], [4.034, 8.286, 8.966], [0.825, 3.816, 9.442], [4.453, 3.172, 10.175], [7.438, 10.263, 9.789], [0.289, 7.352, 5.118], [3.415, 0.221, 5.979], [10.033, 4.239, 10.299], [2.591, 8.859, 9.501], [9.588, 9.929, 7.982], [8.394, 4.122, 12.173], [5.687, 10.267, 11.765], [0.721, 0.676, 13.263], [7.849, 1.303, 7.732], [10.303, 8.498, 8.032], [2.657, 5.803, 8.292], [1.377, 5.454, 9.277], [7.112, 9.356, 7.35], [8.732, 4.411, 6.145], [4.313, 8.902, 7.529], [8.168, 8.371, 5.117], [2.183, 10.479, 9.622], [3.614, 0.496, 10.197], [10.071, 8.127, 9.628], [4.19, 2.051, 7.668], [7.878, 3.098, 5.652], [4.333, 10.023, 17.482], [0.865, 3.295, 18.999], [0.809, 5.959, 19.169], [6.261, 8.832, 17.509], [0.782, 4.323, 22.882], [5.378, 3.297, 15.565], [4.284, 4.323, 22.882], [0.783, 9.572, 22.883], [9.535, 1.914, 20.873], [4.265, 0.761, 19.179], [2.474, 3.577, 16.984], [7.784, 9.571, 22.882], [7.791, 10.173, 17.225], [4.409, 4.479, 16.783], [5.873, 7.13, 18.679], [4.285, 9.571, 22.883], [2.622, 7.423, 18.746], [6.034, 9.889, 21.063], [6.032, 1.916, 20.873], [9.535, 9.888, 21.062], [0.823, 8.509, 18.957], [4.327, 10.374, 15.378], [0.78, 4.659, 17.427], [2.533, 8.421, 22.453], [4.28, 7.131, 22.82], [2.61, 8.88, 17.163], [9.535, 3.172, 22.455], [0.979, 5.376, 15.272], [4.284, 5.756, 21.352], [7.786, 4.322, 22.883], [7.786, 7.13, 22.823], [4.285, 1.882, 22.83], [9.651, 7.251, 18.789], [2.534, 4.641, 21.064], [9.212, 8.669, 17.4], [9.02, 7.425, 14.335], [9.535, 4.636, 21.06], [6.034, 3.171, 22.456], [9.535, 8.421, 22.454], [7.761, 0.619, 19.166], [0.784, 7.13, 22.827], [4.286, 0.509, 21.357], [2.528, 7.167, 20.869], [4.182, 6.018, 19.242], [0.785, 1.881, 22.829], [1.964, 7.56, 14.623], [10.35, 7.525, 15.548], [0.832, 10.034, 17.614], [2.536, 1.919, 20.875], [6.029, 0.968, 17.157], [9.57, 2.243, 18.672], [2.534, 3.173, 22.458], [0.808, 0.795, 19.249], [9.857, 6.213, 17.076], [2.593, 2.218, 18.67], [6.035, 4.639, 21.065], [6.035, 7.164, 20.871], [6.142, 2.105, 18.826], [7.792, 6.438, 19.158], [9.793, 3.458, 17.018], [7.742, 3.217, 18.711], [7.785, 0.506, 21.355], [0.784, 5.758, 21.353], [9.623, 0.781, 17.27], [2.442, 0.838, 17.222], [7.784, 1.88, 22.825], [0.786, 0.509, 21.356], [0.446, 9.514, 15.628], [7.786, 5.756, 21.354], [9.537, 7.164, 20.871], [6.034, 8.422, 22.453], [2.535, 9.893, 21.066], [4.297, 8.519, 18.949], [3.105, 4.344, 12.276], [2.17, 3.5, 14.271], [1.618, 6.05, 11.782], [2.556, 6.246, 17.033], [9.755, 1.05, 14.995], [5.936, 1.329, 14.82], [7.683, 0.109, 15.276], [4.505, 3.248, 18.471], [7.82, 9.044, 13.651], [5.814, 5.835, 17.166], [5.202, 4.422, 13.446], [2.374, 9.774, 14.518], [7.907, 4.844, 17.084]]}, "structure_after_r2SCAN": {"cell_angstrom": [10.5, 10.5, 28.0], "elements": "Si O Si O O O O O O Si O O O O Si Si O Si O Si O O O O Si O Si Si O O Si O O Si Si Si O O O Si O Si O O O Si Si Si Si O O O O O O O O O O O Si Si O O Si O O Si O O O O Hf O O O O O O O O O O O Hf Hf Hf O Hf O O O O O Hf Hf O O Hf O Hf O O O Hf O O O O Hf Hf O O Hf O O O O Hf Hf O O Hf Hf O O Hf O O Hf O O O Hf Hf O O O Hf O Hf O Hf O O O Na Na O Na Dy O O Na O Na Dy Na", "tags": "11101010110010101110000110000110000010011010110111100110111000100001110011112122211211121222111221212222121122212221211121121112211112211221222211111111111111", "positions_angstrom": [[6.489, 9.311, 10.653], [0.881, 0.241, 10.44], [4.069, 0.19, 11.667], [9.895, 1.526, 6.045], [6.736, 2.23, 12.479], [2.95, 8.216, 5.323], [3.165, 9.562, 12.299], [3.954, 6.67, 8.748], [9.174, 1.527, 11.508], [10.421, 0.458, 11.743], [7.539, 0.433, 5.276], [5.524, 9.154, 5.248], [9.83, 9.397, 11.92], [8.316, 4.594, 7.688], [9.265, 8.13, 11.073], [4.426, 3.384, 8.571], [3.779, 1.72, 12.264], [7.276, 4.262, 8.916], [1.86, 2.958, 10.381], [0.412, 2.685, 6.588], [1.203, 8.597, 7.234], [1.874, 0.763, 8.212], [1.94, 2.366, 6.172], [7.665, 5.499, 9.947], [8.897, 5.176, 10.979], [10.326, 4.081, 6.023], [7.068, 9.426, 5.718], [8.041, 10.284, 8.318], [0.317, 2.795, 8.217], [5.322, 8.51, 9.888], [1.991, 6.466, 14.832], [9.375, 7.399, 7.268], [2.1, 6.208, 6.817], [9.219, 7.242, 5.651], [4.06, 9.236, 5.978], [2.875, 1.327, 7.022], [3.519, 6.075, 14.562], [3.12, 4.274, 8.242], [8.546, 5.795, 5.326], [7.912, 2.631, 11.504], [7.614, 8.254, 11.145], [1.636, 7.568, 6.044], [9.542, 6.569, 11.556], [5.764, 4.244, 8.218], [7.502, 2.97, 9.912], [3.261, 3.037, 11.292], [8.265, 1.59, 6.154], [4.033, 8.279, 8.962], [0.836, 3.821, 9.432], [4.45, 3.155, 10.172], [7.4, 10.313, 9.773], [0.289, 7.352, 5.118], [3.415, 0.221, 5.979], [10.053, 4.261, 10.303], [2.587, 8.845, 9.475], [9.588, 9.929, 7.982], [8.396, 4.129, 12.11], [5.667, 10.179, 11.778], [0.78, 0.915, 13.01], [7.849, 1.303, 7.732], [10.303, 8.498, 8.032], [2.657, 5.803, 8.292], [1.362, 5.441, 9.237], [7.112, 9.356, 7.35], [8.732, 4.411, 6.145], [4.313, 8.902, 7.529], [8.168, 8.371, 5.117], [2.198, 10.455, 9.585], [3.645, 0.488, 10.115], [10.068, 8.122, 9.623], [4.19, 2.051, 7.668], [7.878, 3.098, 5.652], [4.108, 10.414, 16.946], [0.575, 3.7, 18.407], [0.503, 6.35, 18.596], [5.958, 9.241, 16.943], [0.511, 4.759, 22.286], [5.091, 3.755, 15.142], [4.012, 4.76, 22.286], [0.512, 10.008, 22.287], [9.264, 2.35, 20.277], [3.98, 1.19, 18.607], [2.289, 4.005, 16.512], [7.512, 10.007, 22.286], [7.501, 10.587, 16.704], [4.179, 4.999, 16.341], [5.613, 7.554, 18.093], [4.013, 10.008, 22.286], [2.298, 7.816, 18.137], [5.763, 10.325, 20.467], [5.761, 2.352, 20.277], [9.263, 10.325, 20.466], [0.495, 8.905, 18.279], [4.158, 10.621, 14.86], [0.5, 4.991, 16.81], [2.261, 8.858, 21.857], [4.009, 7.568, 22.224], [2.362, 9.284, 16.53], [9.263, 3.608, 21.859], [0.933, 5.27, 14.603], [4.013, 6.193, 20.756], [7.514, 4.759, 22.287], [7.515, 7.566, 22.227], [4.014, 2.318, 22.234], [9.362, 7.582, 18.182], [2.262, 5.077, 20.468], [8.751, 8.94, 16.783], [8.319, 7.838, 13.935], [9.263, 5.072, 20.464], [5.763, 3.608, 21.86], [9.263, 8.857, 21.858], [7.481, 1.074, 18.61], [0.512, 7.566, 22.231], [4.014, 0.946, 20.761], [2.257, 7.604, 20.273], [3.896, 6.408, 18.54], [0.513, 2.317, 22.232], [1.31, 7.77, 14.117], [9.736, 8.102, 15.042], [0.625, 10.497, 17.047], [2.264, 2.355, 20.279], [5.732, 1.377, 16.632], [9.29, 2.641, 18.092], [2.262, 3.61, 21.861], [0.587, 1.227, 18.668], [9.625, 6.57, 16.417], [2.359, 2.645, 18.113], [5.764, 5.076, 20.469], [5.763, 7.601, 20.275], [5.889, 2.562, 18.251], [7.516, 6.817, 18.595], [9.542, 3.748, 16.37], [7.49, 3.654, 18.068], [7.514, 0.943, 20.759], [0.512, 6.195, 20.757], [9.348, 1.106, 16.775], [2.212, 1.288, 16.603], [7.512, 2.316, 22.229], [0.514, 0.945, 20.76], [0.092, 9.961, 15.14], [7.515, 6.192, 20.757], [9.266, 7.601, 20.275], [5.762, 8.858, 21.857], [2.264, 10.329, 20.47], [3.983, 8.911, 18.374], [3.087, 4.227, 12.304], [2.118, 3.306, 14.266], [1.273, 5.69, 12.141], [1.997, 6.642, 16.476], [9.424, 1.482, 14.455], [5.618, 1.741, 14.339], [7.36, 0.489, 14.806], [4.267, 3.708, 17.995], [6.489, 9.03, 13.815], [5.661, 6.307, 16.56], [4.975, 5.055, 13.16], [2.137, 9.923, 14.163], [7.67, 5.186, 16.299]]}, "notes_on_the_results": {"known_limit": "Where our DFT code holds a lanthanide's 4f shell in the core, it uses pslibrary's PAW files with an added f projector. That projector was set by agreement with VASP, so a repeat in VASP isn't wholly independent. "}, "run_times": ["melt and quench of 2 cells with the learned potential PET-MAD, 64 runs (158 atoms): 2,603 to 5,170 s each on 4 vCPUs (AMD EPYC, Intel Xeon).", "r²SCAN relaxation in our DFT code, 127 runs (158 atoms): 119 to 779 s each on 16 vCPUs (AMD EPYC, Intel Xeon).", "HSE06 single point in our DFT code, 4 runs (158 atoms): 431 to 1,361 s each on 16 vCPUs (AMD EPYC, Intel Xeon)."]}